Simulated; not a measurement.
{"formula": "La2Zn6Ga3", "space_group": "P-62m", "property": "relaxed structure and formation energy", "method": {"name": "r²SCAN", "program": "dft", "known_error": "On alloys and other crystals with few anions or none in our tests, it missed measured formation enthalpies by 0.05 eV per atom and volumes by 1.5% on average. Its competing phases and elements may have used any of our builds. Put on one zero, their energies agreed within 0.13 meV per atom in nine of ten, but about one magnetic run in fifty ended in another state."}, "notes": ["A learned potential took the relaxation's first steps, and DFT finished it. No distortion of lower symmetry was looked for, except any that an order of spins or orbitals brings, so the crystal may be unstable against one.", "The hull is built from a list of measured and predicted phases of these elements, in the same method. Most of those were relaxed by a learned potential and then loosely by DFT, which in a few left the potential's cell as it was.", "The states at the Fermi level are averaged over about 0.1 eV.", "A label such as Zn1 counts that element's sites, in the structure's order.", "The formation energy is relative to double hcp La, hcp Zn and α-Ga.", "Our list of phases has no other structure of this formula, so none was compared."], "values": {"formation_energy_eV_per_atom": -0.437, "energy_above_hull_meV_per_atom": 73, "cohesive_energy_eV_per_atom": 2.73, "band_gap_eV": 0.0, "states_at_fermi_level_per_eV_per_atom": 0.48, "unenhanced_sommerfeld_coefficient_mJ_per_K2_per_mol_of_atoms": 1.14, "density_g_per_cm3": 6.79, "volume_Å3_per_atom": 19.53, "magnetic_order": "none", "dimensions_of_bonding": 3, "is_polar": false, "nearest_neighbours_Å": {"Zn–Ga": 2.51, "Zn–Zn": 2.51, "La–Ga": 3.22}, "neighbours": {"La": "6 Ga at 3.22 Å and 9 Zn (3 at 3.26 and 6 at 3.44 Å)", "Zn1": "6 Zn (2 at 2.51 and 4 at 2.89 Å), 2 Ga at 2.51 Å and 2 La at 3.26 Å", "Zn2": "3 Ga (2 at 2.59 and 1 at 2.60 Å), 4 Zn at 2.89 Å and 4 La at 3.44 Å", "Ga": "5 Zn (2 at 2.51, 2 at 2.59 and 1 at 2.60 Å) and 4 La at 3.22 Å"}, "lowest_mixture_of_other_formulas": [{"formula": "LaZn2Ga2", "space_group": "I4/mmm", "share_of_atoms": 0.409, "formation_energy_eV_per_atom": -0.59, "structure_is_from": "Alexandria"}, {"formula": "La2Zn5Ga3", "space_group": "Ibam", "share_of_atoms": 0.364, "formation_energy_eV_per_atom": -0.543, "structure_is_from": "Alexandria"}, {"formula": "La3Zn22", "space_group": "I4_1/amd", "share_of_atoms": 0.227, "formation_energy_eV_per_atom": -0.314, "structure_is_from": "the Materials Project"}], "energy_above_that_mixture_meV_per_atom": 73}, "structure": {"cell": {"a": 7.689, "c": 4.197}, "sites": [["La", "2c", "1/3", "2/3", 0], ["Zn", "3f", 0.1886, 0, 0], ["Zn", "3g", 0.7066, 0, 0.5], ["Ga", "3g", 0.3687, 0, 0.5]], "relaxed_in": "r²SCAN", "before_relaxation": {"source": "a calculated one from the Alexandria database", "space_group": "P-62m", "cell": {"a": 7.792, "c": 4.177}, "sites": [["La", "2c", "1/3", "2/3", 0], ["Zn", "3f", 0.1884, 0, 0], ["Zn", "3g", 0.7081, 0, 0.5], ["Ga", "3g", 0.3734, 0, 0.5]]}}, "notes_on_the_results": {"notes": ["No lower state came from starting with parallel or opposed spins."]}, "run_times": {"relaxation_and_ground_state": ["The learned potential PET-MAD, first guess at the structure, which DFT may not use (11 atoms): 14 s on 4 vCPUs (AMD EPYC).", "r²SCAN single point, 9 runs (11 atoms): from 11 s (225 k-points, light settings) to 27 s (225 k-points, spin-polarised, light settings) on 4 vCPUs, summing to 3.1 min.", "r²SCAN single point, 3 runs (22 atoms, spin-polarised, light settings): from 11 s (5×5×5 k-mesh) to 27 s (162 k-points) on 16 vCPUs (AMD EPYC), summing to 51 s.", "r²SCAN relaxation, 2 runs (11 atoms): 9 s (225 k-points, 5 steps) and 15 s (588 k-points, 4 steps) on 16 vCPUs (AMD EPYC).", "r²SCAN single point with band energies (11 atoms, 250 k-points, bands at 120 k-points): 12 s on 16 vCPUs (AMD EPYC).", "Together these used 37 vCPU-minutes."]}}